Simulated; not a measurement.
{"formula": "LaCo2Ga", "space_group": "Pmma", "property": "magnetocrystalline anisotropy and orbital moments", "method": {"name": "r²SCAN with spin–orbit coupling, in the projected form, by second variation, summed by tetrahedra, without the spins' canting", "program": "dft", "known_error": "On 20 ferromagnetic metals in our tests, given their measured structures and orders, it had the measured easy direction for 16 and the anisotropy constant within a factor of two for 10, but another order can reverse its sign. r²SCAN has no unique form for spins that can tilt. On 60 random magnets with small cells, in the DFT code but with smearing, older PAW data and coarser k-meshes, the spin–orbit part in its multicollinear form, which we trust less, differed from the projected form's by a median of 21%, and had the other sign for 6."}, "notes": ["The anisotropy is for 0 K, and includes the dipolar energy. We haven't tested the orbital moments against measurements.", "The remaining notes are on the crystal's structure and ground state.", "r²SCAN puts the magnetic metals Cr, Fe and Co too low in energy beside many of their compounds, so one that has been made can seem unstable, most of all where that element is among its competing phases.", "r²SCAN can give a metal moments that are too large, or that the real one lacks, and can choose the wrong order."], "caution": "The crystal's structure or ground state is in some doubt; see the notes after the results.", "structure": {"cell": {"a": 5.205, "b": 3.938, "c": 7.153}, "sites": [["La", "2e", 0.25, 0, 0.3211], ["Co", "2b", 0, 0.5, 0], ["Co", "2e", 0.25, 0, 0.9285], ["Ga", "2f", 0.25, 0.5, 0.7037]], "relaxed_in": "r²SCAN", "starting_structure": "a calculated one from the Alexandria database"}, "values": {"anisotropy_constant_MJ_per_m3": 0.61, "anisotropy_energy_meV_per_magnetic_atom": 0.14, "easy_axis": "b", "hard_axis": "c", "direction_is_clear_of_the_k_point_error": true, "orbital_moments_μB": {"spins along b": {"La": -0.02, "Co1": 0.089, "Co2": 0.086, "Ga": -0.001}, "spins along a": {"La": -0.014, "Co1": 0.087, "Co2": 0.074, "Ga": -0.004}}}, "ground_state": {"method": "r²SCAN", "program": "dft", "energy_above_hull_meV_per_atom": 55, "magnetic_order": "antiferromagnetic", "kind_of_order_is_decided_in_this_method": false}, "notes_on_the_results": {"notes": ["In the calculated order, spins are parallel out to 6.53 Å, and opposed in all of the Co2–Co2 pairs at 6.66 Å and in none of the Co1–Co2 pairs at 6.82 Å. An element's sites are numbered as they come in the structure. The real crystal's pattern can be another.", "Spin–orbit coupling is added to the collinear state by second variation. In r²SCAN the spin moments within atomic spheres are La ±0.09, Co1 ±1.75, Co2 ±1.69, Ga ±0.04 μB.", "The easiest direction is b. Spins along a cost 0.139 meV per magnetic atom more, and along c, the hardest, 0.171. The barrier between the first two is K = 0.61 MJ/m³, to within about 0.05 from the k-points and how they are summed.", "In meV per magnetic atom, the energy along a less that along b is made of +0.109 from spin–orbit coupling in second variation with smearing, +0.025 from removing the smearing and +0.005 from the dipolar fields between the atoms (without a sample's shape). Half the change in each element's spin–orbit energy is La +0.056, Co +0.025, Ga +0.025. That splits what two elements cause together equally between them, and would add up to the first part if second order were exact.", "Orbital moments are means over a site's atoms, projected on orthogonalised (Löwdin) atomic orbitals, in second variation, and positive where parallel to the atom's spin.", "The dipolar part is summed over the spin density of the run without spin–orbit coupling. It leaves out each atom's field on itself, taking an atom to be all the points that lie nearest to it. With touching spheres as the atoms, it would be +0.006 meV per magnetic atom, in place of +0.005.", "In its projected form, r²SCAN sees the spin density only along the direction that is being tested, so a tilt of the spins away from that direction has no exchange field. Symmetry lets the spins cant when they lie along some of these directions. The projected form leaves out the energy of that canting, which can exceed the whole anisotropy, and reverse its sign.", "The finest k-mesh has 1,152 points. The directions' energies are summed on it by tetrahedra, which have no smearing but converge more slowly with the k-mesh. The density, the spin and orbital moments and the elements' shares have a Gaussian smearing of 0.1 eV. The PAW data and the cutoff, of 561 eV, are the defaults of the DFT code.", "The remaining notes are on the crystal's structure and ground state.", "The magnetic order is undecided, since the lowest states are too close to rank with confidence."]}, "run_times": {"this_property": ["r²SCAN single point (16 atoms, 144 k-points, spin-polarised): 17 s on 8 vCPUs (Intel Xeon).", "NumPy and SciPy, dipolar sum over the spin density: 4 s on 8 vCPUs (Intel Xeon).", "r²SCAN single point with force-theorem magnetic anisotropy, continued from the converged state (16 atoms, 144 k-points, 1,152-point k-mesh for the non-self-consistent bands, spin-polarised): 4.7 min on 8 vCPUs (Intel Xeon).", "Together these used 40 vCPU-minutes."]}}